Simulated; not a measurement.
{"formula": "NaAgC2", "space_group": "P4/mmm", "property": "refractive index and optical absorption", "method": {"name": "r²SCAN by independent particles, moved to HSE06's gap, without excitons, local fields, phonons or spin–orbit coupling", "program": "dft", "known_error": "In our tests on 54 crystals with direct gaps over 1.2 eV, it missed the refractive index measured below the gap by 3% on average, while Abbe numbers were about a quarter too high, and absorption near the edge was often only half the measured."}, "notes": ["Local fields, which are strong in a molecule or a molecular ion, would lower the index most along its bonds, and can halve the birefringence.", "The onsets share the error of HSE06's gap. In our tests on 80 compounds of Cu or Ag, HSE06 missed the measured gap by 0.35 eV on average, and was usually too narrow.", "The remaining notes are on the crystal's structure and ground state.", "In an intermetallic compound, boride, carbide or silicide of a transition metal, the gap in r²SCAN can be too wide as well as too narrow."], "values": {"refractive_index_at_long_wavelengths": 1.99, "electronic_permittivity": 3.96, "refractive_index_at_589_nm": 2.09, "refractive_index_at_589_nm_by_polarisation": {"across c": 1.93, "along c": 2.38}, "birefringence_at_long_wavelengths": 0.405, "birefringence_at_589_nm": 0.442, "abbe_number": null, "onset_of_direct_absorption_at_1_per_μm_eV": 3.61, "onset_above_band_gap_eV": 1.69, "onset_of_direct_absorption_at_10_per_μm_eV": 3.69, "direct_absorption_at_589_nm_per_μm": 0, "efficiency_of_an_ideal_solar_cell_0.5_μm_thick_by_direct_absorption_percent": 0.6}, "structure": {"cell": {"a": 3.72, "c": 5.311}, "sites": [["Na", "1a", 0, 0, 0], ["Ag", "1d", 0.5, 0.5, 0.5], ["C", "2h", 0.5, 0.5, 0.1166]], "relaxed_in": "r²SCAN", "starting_structure": "a calculated one from the Materials Cloud three-dimensional crystals database, as copied in the data set Massive Atomic Diversity"}, "ground_state": {"method": "r²SCAN", "program": "dft", "energy_above_hull_meV_per_atom": 396, "magnetic_order": "none"}, "notes_on_the_results": {"notes": ["Every transition is moved up by 0.76 eV, which makes the least direct gap 2.69 eV, as in HSE06. The band gap in HSE06 is 1.92 eV, and without phonons nothing is absorbed between the two.", "The transition across r²SCAN's least direct gap, at R, is forbidden or nearly so: its Kane energy 2|p|²/m is under 0.01 eV. The first transition at that point whose mean Kane energy is 1 eV or more lies 0.99 eV higher.", "Direct absorption that is under 1 per μm, but can still matter in a thick piece, begins at the least direct gap of 2.69 eV.", "The polarisations' onsets lie close together: their spread, from where one reaches 1 per μm to where all do, is 0.07 eV.", "Up to 10 eV, the mean ε₂, smoothed by 0.1 eV, has peaks of 4.4 at 4.2 eV, 3.1 at 6.9 eV, 3.1 at 8.3 eV and 3.5 at 9.2 eV.", "The mean index rises by 0.0883 from 656 to 486 nm, for an Abbe number of 12.4, which doesn't count, since the crystal absorbs at or near those wavelengths.", "Sunlight (AM1.5G) offers 16.5 mA/cm² above the band gap of 1.92 eV, of which a film 500 nm thick on a mirror, with no reflection at its front, absorbs 0.5 by direct transitions. With only the radiative loss of a perfect absorber with that gap, a film's efficiency would be 0.6%. With so indirect a gap a real film also absorbs with a phonon's help, as silicon does, and could be far more efficient."]}, "run_times": {"this_property": ["HSE06 single point with band energies (4 atoms, 245 k-points, bands at 2 k-points): 11 s on 16 vCPUs (AMD EPYC).", "r²SCAN single point with independent-particle optics (4 atoms, 216 k-points, 34 bands, k·p interpolation between the k-points): 16 s on 4 vCPUs (AMD EPYC).", "r²SCAN single point with independent-particle optics (4 atoms, 216 k-points, 1 k-point for the optics, 8 empty bands): 5 s on 4 vCPUs (AMD EPYC).", "Together these used 4.3 vCPU-minutes."]}}